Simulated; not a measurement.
{"material": "amorphous Sn₀.₇La₀.₃O₁.₈₅ on 4H-SiC", "family": "amorphous insulators on GaN and silicon carbide", "design": {"channel": "4H-SiC", "host": "Sn", "guest": "La", "share": 0.3, "nitrogen": 0}, "what": "one periodic stack of amorphous Sn₀.₇La₀.₃O₁.₈₅ and 4H-SiC(0001), with two interfaces", "formula": "La10Sn24C120H24O75Si120", "method": "Quenched from the melt with the learned potential PET-MAD, and partly relaxed in r²SCAN with the channel's inner planes held. The barriers use this stack's line-up, HSE06 edges for the channel, and dielectric-dependent PBE0 edges for the vibrating glass. The channel is two mirrored halves, whose backs are capped with hydrogen and face each other across a gap.", "check_against_measurements": {"summary": "Barriers for holes were compared with 18 photoemission values from three groups, mostly of simple oxides on GaN. A change of insulator within one group's values was 0.63 eV off, against 1.03 eV for predicting no change, but among the metal oxides alone it was hardly better than predicting no change. Barriers for electrons failed the same check (1.6 eV off, no better than no change), and oxynitrides, the interface's own dipole and the other properties are unchecked.", "properties": {"barrier for holes": {"bar": "missed, with an error in a change of 0.63 eV, where 0.5 was allowed and predicting no change gives 1.03", "least_change_taken_as_resolved": "0.65 eV"}}, "failed": {"barrier for electrons": "an error in a change of 1.63 eV, against a bar of 0.50 and 1.60 for predicting no change"}}, "known_limit": "Against 12 measured cases on GaN and SiC, ten of this method's conduction edges were within about 0.8 eV, as often high as low. MgO's was about 3 eV too low, and that of an oxide of Al and Ti 1.5 eV too high. So a change in the barrier for electrons between insulators was no better than predicting none.", "caveats": ["By our own rule, a cell is partly crystallised if its cations' strongest Bragg peak is over half a perfect crystal's. Glassy ones have 0.15 to 0.4 of it, and some lie between.", "The hybrid's gaps of these glasses can miss those of real films by about 2 eV either way. Silica's is 9.9 eV against a measured 8.9 (Afanas'ev and Stesmans, 2000), and MgO's barriers on GaN are 2.3 eV for holes and 0.1 for electrons, against a measured 1.2 and 2.8 (Supardan and colleagues, 2019)."], "quench_ps": 13.8, "partly_crystallised": false, "strongest_bragg_peak_of_the_cations": 0.331, "barriers_ev": {"electrons": -1.488, "holes": 2.197}, "r2scan_gap_at_one_k_point_ev": 1.334, "largest_force_left_ev_angstrom": 0.113, "structure_from_learned_potential": {"lattice_angstrom": [[9.228, 5.328, 0.0], [-9.228, 5.328, 0.0], [0.0, 0.0, 44.735]], "sites_fractional": [["Si", 0.997, 0.5032, 0.6121], ["Si", 0.165, 0.8358, 0.6142], ["Si", 0.9995, 0.001, 0.6131], ["Si", 0.1634, 0.3362, 0.613], ["Si", 0.33, 0.6674, 0.612], ["Si", 0.3343, 0.1715, 0.612], ["Si", 0.4965, 0.5011, 0.6125], ["Si", 0.6667, 0.8383, 0.6137], ["Si", 0.497, 0.0033, 0.614], ["Si", 0.6658, 0.3347, 0.612], ["Si", 0.8305, 0.667, 0.6133], ["Si", 0.8346, 0.1706, 0.6128], ["C", 0.1643, 0.6702, 0.5986], ["C", 0.3314, 0.0018, 0.599], ["C", 0.1649, 0.1686, 0.5992], ["C", 0.3311, 0.5001, 0.5984], ["C", 0.4999, 0.8373, 0.5993], ["C", 0.5004, 0.3369, 0.5978], ["C", 0.6647, 0.6697, 0.5995], ["C", 0.8339, 0.0028, 0.5991], ["C", 0.6659, 0.1673, 0.5993], ["C", 0.8307, 0.5022, 0.5981], ["C", 0.9981, 0.834, 0.5995], ["C", 0.9985, 0.3362, 0.5982], ["Si", 0.1662, 0.6676, 0.5565], ["Si", 0.3329, 0.9998, 0.5567], ["Si", 0.1662, 0.1669, 0.5566], ["Si", 0.3329, 0.4997, 0.5564], ["Si", 0.5002, 0.8344, 0.5569], ["Si", 0.5001, 0.3341, 0.5561], ["Si", 0.6662, 0.6672, 0.5568], ["Si", 0.8334, 0.0004, 0.5566], ["Si", 0.6664, 0.1665, 0.5567], ["Si", 0.8327, 0.5005, 0.5563], ["Si", 0.9997, 0.8332, 0.5568], ["Si", 0.9997, 0.3338, 0.5563], ["C", 0.1667, 0.5, 0.5424], ["C", 0.3333, 0.8333, 0.5424], ["C", 0.1667, 1.0, 0.5424], ["C", 0.3333, 0.3333, 0.5424], ["C", 0.5, 0.6667, 0.5424], ["C", 0.5, 0.1667, 0.5424], ["C", 0.6667, 0.5, 0.5424], ["C", 0.8333, 0.8333, 0.5424], ["C", 0.6667, 1.0, 0.5424], ["C", 0.8333, 0.3333, 0.5424], ["C", 0.0, 0.6667, 0.5424], ["C", 0.0, 0.1667, 0.5424], ["Si", 0.1667, 0.5, 0.5], ["Si", 0.3333, 0.8333, 0.5], ["Si", 0.1667, 1.0, 0.5], ["Si", 0.3333, 0.3333, 0.5], ["Si", 0.5, 0.6667, 0.5], ["Si", 0.5, 0.1667, 0.5], ["Si", 0.6667, 0.5, 0.5], ["Si", 0.8333, 0.8333, 0.5], ["Si", 0.6667, 1.0, 0.5], ["Si", 0.8333, 0.3333, 0.5], ["Si", 0.0, 0.6667, 0.5], ["Si", 0.0, 0.1667, 0.5], ["C", 0.1667, 0.6667, 0.4859], ["C", 0.3333, 0.0, 0.4859], ["C", 0.1667, 0.1667, 0.4859], ["C", 0.3333, 0.5, 0.4859], ["C", 0.5, 0.8333, 0.4859], ["C", 0.5, 0.3333, 0.4859], ["C", 0.6667, 0.6667, 0.4859], ["C", 0.8333, 0.0, 0.4859], ["C", 0.6667, 0.1667, 0.4859], ["C", 0.8333, 0.5, 0.4859], ["C", 0.0, 0.8333, 0.4859], ["C", 0.0, 0.3333, 0.4859], ["Si", 0.1667, 0.6667, 0.4437], ["Si", 0.3333, 0.0, 0.4437], ["Si", 0.1667, 0.1667, 0.4437], ["Si", 0.3333, 0.5, 0.4437], ["Si", 0.5, 0.8333, 0.4437], ["Si", 0.5, 0.3333, 0.4437], ["Si", 0.6667, 0.6667, 0.4437], ["Si", 0.8333, 0.0, 0.4437], ["Si", 0.6667, 0.1667, 0.4437], ["Si", 0.8333, 0.5, 0.4437], ["Si", 0.0, 0.8333, 0.4437], ["Si", 0.0, 0.3333, 0.4437], ["C", 1.0, 0.5, 0.4298], ["C", 0.1667, 0.8333, 0.4298], ["C", 0.0, 0.0, 0.4298], ["C", 0.1667, 0.3333, 0.4298], ["C", 0.3333, 0.6667, 0.4298], ["C", 0.3333, 0.1667, 0.4298], ["C", 0.5, 0.5, 0.4298], ["C", 0.6667, 0.8333, 0.4298], ["C", 0.5, 1.0, 0.4298], ["C", 0.6667, 0.3333, 0.4298], ["C", 0.8333, 0.6667, 0.4298], ["C", 0.8333, 0.1667, 0.4298], ["Si", 1.0, 0.5, 0.3875], ["Si", 0.1667, 0.8333, 0.3875], ["Si", 0.0, 0.0, 0.3875], ["Si", 0.1667, 0.3333, 0.3875], ["Si", 0.3333, 0.6667, 0.3875], ["Si", 0.3333, 0.1667, 0.3875], ["Si", 0.5, 0.5, 0.3875], ["Si", 0.6667, 0.8333, 0.3875], ["Si", 0.5, 1.0, 0.3875], ["Si", 0.6667, 0.3333, 0.3875], ["Si", 0.8333, 0.6667, 0.3875], ["Si", 0.8333, 0.1667, 0.3875], ["C", 0.1667, 0.6667, 0.3734], ["C", 0.3333, 0.0, 0.3734], ["C", 0.1667, 0.1667, 0.3734], ["C", 0.3333, 0.5, 0.3734], ["C", 0.5, 0.8333, 0.3734], ["C", 0.5, 0.3333, 0.3734], ["C", 0.6667, 0.6667, 0.3734], ["C", 0.8333, 0.0, 0.3734], ["C", 0.6667, 0.1667, 0.3734], ["C", 0.8333, 0.5, 0.3734], ["C", 0.0, 0.8333, 0.3734], ["C", 0.0, 0.3333, 0.3734], ["H", 0.1667, 0.6667, 0.3494], ["H", 0.3333, 0.0, 0.3494], ["H", 0.1667, 0.1667, 0.3494], ["H", 0.3333, 0.5, 0.3494], ["H", 0.5, 0.8333, 0.3494], ["H", 0.5, 0.3333, 0.3494], ["H", 0.6667, 0.6667, 0.3494], ["H", 0.8333, 0.0, 0.3494], ["H", 0.6667, 0.1667, 0.3494], ["H", 0.8333, 0.5, 0.3494], ["H", 0.0, 0.8333, 0.3494], ["H", 0.0, 0.3333, 0.3494], ["Si", 0.0003, 0.5007, 0.9985], ["Si", 0.1675, 0.836, 0.0002], ["Si", 0.9985, 0.9993, 0.0012], ["Si", 0.1659, 0.3333, 0.9992], ["Si", 0.3374, 0.6643, 0.9987], ["Si", 0.3315, 0.1633, 0.9992], ["Si", 0.5003, 0.4967, 0.0009], ["Si", 0.6665, 0.8334, 0.0006], ["Si", 0.4959, 0.9965, 0.0002], ["Si", 0.6655, 0.3335, 0.9989], ["Si", 0.8297, 0.6639, 0.9993], ["Si", 0.8339, 0.1675, 0.001], ["C", 0.1698, 0.6677, 0.0127], ["C", 0.3319, 0.9999, 0.0148], ["C", 0.1658, 0.1666, 0.0137], ["C", 0.3332, 0.4977, 0.0136], ["C", 0.4992, 0.831, 0.0141], ["C", 0.4985, 0.33, 0.0139], ["C", 0.6656, 0.6653, 0.0144], ["C", 0.8333, 0.0002, 0.0148], ["C", 0.6656, 0.1665, 0.0135], ["C", 0.8328, 0.4996, 0.0133], ["C", 0.9974, 0.8313, 0.0138], ["C", 0.001, 0.3348, 0.0139], ["Si", 0.1676, 0.667, 0.0555], ["Si", 0.3331, 0.0001, 0.0564], ["Si", 0.1666, 0.1669, 0.056], ["Si", 0.3331, 0.4997, 0.0561], ["Si", 0.4994, 0.8326, 0.0561], ["Si", 0.4998, 0.3324, 0.056], ["Si", 0.6666, 0.6664, 0.0563], ["Si", 0.8333, 0.0001, 0.0566], ["Si", 0.6664, 0.1669, 0.0559], ["Si", 0.8332, 0.4999, 0.0557], ["Si", 0.9993, 0.8327, 0.0561], ["Si", 0.0003, 0.3339, 0.056], ["C", 0.1667, 0.5, 0.0702], ["C", 0.3333, 0.8333, 0.0702], ["C", 0.1667, 1.0, 0.0702], ["C", 0.3333, 0.3333, 0.0702], ["C", 0.5, 0.6667, 0.0702], ["C", 0.5, 0.1667, 0.0702], ["C", 0.6667, 0.5, 0.0702], ["C", 0.8333, 0.8333, 0.0702], ["C", 0.6667, 1.0, 0.0702], ["C", 0.8333, 0.3333, 0.0702], ["C", 0.0, 0.6667, 0.0702], ["C", 0.0, 0.1667, 0.0702], ["Si", 0.1667, 0.5, 0.1126], ["Si", 0.3333, 0.8333, 0.1126], ["Si", 0.1667, 1.0, 0.1126], ["Si", 0.3333, 0.3333, 0.1126], ["Si", 0.5, 0.6667, 0.1126], ["Si", 0.5, 0.1667, 0.1126], ["Si", 0.6667, 0.5, 0.1126], ["Si", 0.8333, 0.8333, 0.1126], ["Si", 0.6667, 1.0, 0.1126], ["Si", 0.8333, 0.3333, 0.1126], ["Si", 0.0, 0.6667, 0.1126], ["Si", 0.0, 0.1667, 0.1126], ["C", 0.1667, 0.6667, 0.1267], ["C", 0.3333, 0.0, 0.1267], ["C", 0.1667, 0.1667, 0.1267], ["C", 0.3333, 0.5, 0.1267], ["C", 0.5, 0.8333, 0.1267], ["C", 0.5, 0.3333, 0.1267], ["C", 0.6667, 0.6667, 0.1267], ["C", 0.8333, 0.0, 0.1267], ["C", 0.6667, 0.1667, 0.1267], ["C", 0.8333, 0.5, 0.1267], ["C", 0.0, 0.8333, 0.1267], ["C", 0.0, 0.3333, 0.1267], ["Si", 0.1667, 0.6667, 0.1689], ["Si", 0.3333, 0.0, 0.1689], ["Si", 0.1667, 0.1667, 0.1689], ["Si", 0.3333, 0.5, 0.1689], ["Si", 0.5, 0.8333, 0.1689], ["Si", 0.5, 0.3333, 0.1689], ["Si", 0.6667, 0.6667, 0.1689], ["Si", 0.8333, 0.0, 0.1689], ["Si", 0.6667, 0.1667, 0.1689], ["Si", 0.8333, 0.5, 0.1689], ["Si", 0.0, 0.8333, 0.1689], ["Si", 0.0, 0.3333, 0.1689], ["C", 1.0, 0.5, 0.1828], ["C", 0.1667, 0.8333, 0.1828], ["C", 0.0, 0.0, 0.1828], ["C", 0.1667, 0.3333, 0.1828], ["C", 0.3333, 0.6667, 0.1828], ["C", 0.3333, 0.1667, 0.1828], ["C", 0.5, 0.5, 0.1828], ["C", 0.6667, 0.8333, 0.1828], ["C", 0.5, 1.0, 0.1828], ["C", 0.6667, 0.3333, 0.1828], ["C", 0.8333, 0.6667, 0.1828], ["C", 0.8333, 0.1667, 0.1828], ["Si", 1.0, 0.5, 0.2251], ["Si", 0.1667, 0.8333, 0.2251], ["Si", 0.0, 0.0, 0.2251], ["Si", 0.1667, 0.3333, 0.2251], ["Si", 0.3333, 0.6667, 0.2251], ["Si", 0.3333, 0.1667, 0.2251], ["Si", 0.5, 0.5, 0.2251], ["Si", 0.6667, 0.8333, 0.2251], ["Si", 0.5, 1.0, 0.2251], ["Si", 0.6667, 0.3333, 0.2251], ["Si", 0.8333, 0.6667, 0.2251], ["Si", 0.8333, 0.1667, 0.2251], ["C", 0.1667, 0.6667, 0.2392], ["C", 0.3333, 0.0, 0.2392], ["C", 0.1667, 0.1667, 0.2392], ["C", 0.3333, 0.5, 0.2392], ["C", 0.5, 0.8333, 0.2392], ["C", 0.5, 0.3333, 0.2392], ["C", 0.6667, 0.6667, 0.2392], ["C", 0.8333, 0.0, 0.2392], ["C", 0.6667, 0.1667, 0.2392], ["C", 0.8333, 0.5, 0.2392], ["C", 0.0, 0.8333, 0.2392], ["C", 0.0, 0.3333, 0.2392], ["H", 0.1667, 0.6667, 0.2632], ["H", 0.3333, 0.0, 0.2632], ["H", 0.1667, 0.1667, 0.2632], ["H", 0.3333, 0.5, 0.2632], ["H", 0.5, 0.8333, 0.2632], ["H", 0.5, 0.3333, 0.2632], ["H", 0.6667, 0.6667, 0.2632], ["H", 0.8333, 0.0, 0.2632], ["H", 0.6667, 0.1667, 0.2632], ["H", 0.8333, 0.5, 0.2632], ["H", 0.0, 0.8333, 0.2632], ["H", 0.0, 0.3333, 0.2632], ["Sn", 0.8426, 0.009, 0.6776], ["O", 0.1316, 0.1406, 0.9116], ["O", 0.4843, 0.9859, 0.9647], ["O", 0.9337, 0.3285, 0.7707], ["O", 0.2548, 0.4369, 0.7538], ["O", 0.3238, 0.1565, 0.9629], ["O", 0.3841, 0.3298, 0.8155], ["Sn", 0.8469, 0.7251, 0.7388], ["Sn", 0.4707, 0.9911, 0.7487], ["Sn", 0.3636, 0.9476, 0.8648], ["Sn", 0.4619, 0.5999, 0.7513], ["O", 0.8284, 0.9963, 0.9155], ["O", 0.0534, 0.5714, 0.8795], ["O", 0.3031, 0.9381, 0.9091], ["O", 0.1529, 0.3374, 0.6495], ["O", 0.6325, 0.19, 0.7337], ["O", 0.9929, 0.9922, 0.6505], ["O", 0.5035, 0.4874, 0.9641], ["O", 0.9666, 0.3283, 0.8462], ["Sn", 0.6542, 0.4881, 0.6713], ["O", 0.166, 0.335, 0.9621], ["O", 0.3327, 0.7329, 0.851], ["O", 0.3946, 0.9413, 0.7074], ["O", 0.4185, 0.9691, 0.8188], ["La", 0.0732, 0.5565, 0.7439], ["O", 0.8827, 0.3667, 0.7117], ["O", 0.8398, 0.1687, 0.9645], ["La", 0.1608, 0.6679, 0.9295], ["O", 0.675, 0.8548, 0.6508], ["O", 0.0073, 0.508, 0.9626], ["O", 0.1463, 0.8703, 0.8543], ["O", 0.9155, 0.0783, 0.7627], ["O", 0.3984, 0.1548, 0.8547], ["O", 0.8237, 0.6603, 0.6503], ["O", 0.155, 0.7375, 0.79], ["O", 0.1546, 0.0535, 0.8092], ["O", 0.6448, 0.0192, 0.7718], ["O", 0.3828, 0.7548, 0.7571], ["Sn", 0.3443, 0.7471, 0.8043], ["La", 0.4607, 0.7762, 0.6853], ["O", 0.5555, 0.9714, 0.8784], ["O", 0.0325, 0.747, 0.7199], ["Sn", 0.0603, 0.8364, 0.809], ["O", 0.3055, 0.5787, 0.9007], ["La", 0.9736, 0.1056, 0.8669], ["O", 0.221, 0.0682, 0.6985], ["O", 0.9048, 0.6658, 0.8319], ["O", 0.662, 0.3351, 0.9623], ["O", 0.176, 0.5077, 0.7009], ["Sn", 0.4017, 0.3446, 0.8627], ["Sn", 0.8135, 0.8211, 0.9366], ["O", 0.8276, 0.5573, 0.8997], ["Sn", 0.9495, 0.7372, 0.8743], ["Sn", 0.4164, 0.5437, 0.9313], ["O", 0.0002, 0.8337, 0.9164], ["Sn", 0.8484, 0.3858, 0.8789], ["O", 0.4901, 0.0076, 0.6509], ["O", 0.6325, 0.6584, 0.9162], ["O", 0.7013, 0.0029, 0.7077], ["O", 0.6722, 0.8389, 0.9645], ["Sn", 0.1899, 0.0096, 0.9336], ["O", 0.993, 0.194, 0.7009], ["O", 0.4948, 0.4981, 0.6497], ["La", 0.6359, 0.0774, 0.9266], ["O", 0.337, 0.0482, 0.7652], ["Sn", 0.4121, 0.1026, 0.6801], ["O", 0.8898, 0.8119, 0.7826], ["O", 0.3421, 0.186, 0.6481], ["O", 0.8157, 0.661, 0.9624], ["O", 0.8486, 0.1753, 0.65], ["O", 0.9958, 0.9998, 0.9635], ["O", 0.5454, 0.7437, 0.8047], ["O", 0.9272, 0.2678, 0.9039], ["La", 0.6682, 0.5153, 0.8107], ["O", 0.9846, 0.5012, 0.6481], ["O", 0.7285, 0.3696, 0.8433], ["O", 0.1674, 0.8461, 0.6511], ["O", 0.5048, 0.3074, 0.6997], ["O", 0.4433, 0.3801, 0.9091], ["Sn", 0.8312, 0.1777, 0.7353], ["O", 0.3268, 0.6634, 0.6474], ["Sn", 0.9982, 0.1852, 0.937], ["Sn", 0.0032, 0.3708, 0.6762], ["O", 0.1654, 0.8462, 0.9638], ["O", 0.5262, 0.4583, 0.7625], ["O", 0.4667, 0.5798, 0.7073], ["O", 0.662, 0.3318, 0.6487], ["O", 0.5539, 0.5465, 0.8544], ["Sn", 0.7503, 0.9081, 0.7844], ["O", 0.224, 0.5251, 0.8117], ["O", 0.8832, 0.8678, 0.7024], ["O", 0.6753, 0.7608, 0.7499], ["O", 0.6641, 0.2874, 0.9047], ["O", 0.8207, 0.5401, 0.7624], ["Sn", 0.1796, 0.5082, 0.8566], ["O", 0.7275, 0.5501, 0.7114], ["O", 0.3441, 0.6505, 0.9615], ["O", 0.8477, 0.8474, 0.8669], ["La", 0.6045, 0.7833, 0.8609], ["Sn", 0.3813, 0.1422, 0.8057], ["Sn", 0.0614, 0.8789, 0.6841], ["O", 0.2083, 0.3322, 0.8609], ["La", 0.2786, 0.3427, 0.6948], ["O", 0.7949, 0.0073, 0.8254], ["Sn", 0.6496, 0.449, 0.9273], ["La", 0.1391, 0.2821, 0.7904], ["O", 0.5918, 0.2758, 0.7892], ["Sn", 0.6359, 0.3748, 0.7419], ["La", 0.7587, 0.2162, 0.8106]]}, "structure_after_r2scan": {"lattice_angstrom": [[9.228, 5.328, 0.0], [-9.228, 5.328, 0.0], [0.0, 0.0, 44.735]], "sites_fractional": [["Si", 0.9982, 0.5018, 0.6121], ["Si", 0.1661, 0.8342, 0.6136], ["Si", 0.0007, 0.9996, 0.6129], ["Si", 0.1651, 0.3351, 0.6125], ["Si", 0.3308, 0.6659, 0.6116], ["Si", 0.3355, 0.1705, 0.6121], ["Si", 0.4978, 0.4997, 0.6123], ["Si", 0.6677, 0.8369, 0.6135], ["Si", 0.498, 0.0017, 0.6137], ["Si", 0.6671, 0.3338, 0.6119], ["Si", 0.8317, 0.666, 0.6132], ["Si", 0.8359, 0.1693, 0.6129], ["C", 0.1651, 0.6687, 0.5985], ["C", 0.3324, 0.0011, 0.599], ["C", 0.1662, 0.1675, 0.5992], ["C", 0.3324, 0.4992, 0.5982], ["C", 0.5007, 0.8359, 0.5993], ["C", 0.5012, 0.3354, 0.5979], ["C", 0.6658, 0.6686, 0.5995], ["C", 0.8348, 0.0018, 0.5992], ["C", 0.6671, 0.1664, 0.5994], ["C", 0.8321, 0.5014, 0.5982], ["C", 0.9991, 0.8329, 0.5994], ["C", 0.9994, 0.3351, 0.5983], ["Si", 0.1661, 0.6673, 0.5564], ["Si", 0.3331, 0.9998, 0.5567], ["Si", 0.1664, 0.1667, 0.5566], ["Si", 0.3332, 0.4994, 0.5563], ["Si", 0.5004, 0.8342, 0.5568], ["Si", 0.5003, 0.3338, 0.5561], ["Si", 0.6664, 0.667, 0.5568], ["Si", 0.8336, 0.0003, 0.5566], ["Si", 0.6667, 0.1664, 0.5567], ["Si", 0.833, 0.5004, 0.5563], ["Si", 0.9998, 0.8329, 0.5567], ["Si", 0.9998, 0.3336, 0.5563], ["C", 0.1667, 0.5, 0.5424], ["C", 0.3333, 0.8333, 0.5424], ["C", 0.1667, 1.0, 0.5424], ["C", 0.3333, 0.3333, 0.5424], ["C", 0.5, 0.6667, 0.5424], ["C", 0.5, 0.1667, 0.5424], ["C", 0.6667, 0.5, 0.5424], ["C", 0.8333, 0.8333, 0.5424], ["C", 0.6667, 1.0, 0.5424], ["C", 0.8333, 0.3333, 0.5424], ["C", 0.0, 0.6667, 0.5424], ["C", 0.0, 0.1667, 0.5424], ["Si", 0.1667, 0.5, 0.5], ["Si", 0.3333, 0.8333, 0.5], ["Si", 0.1667, 1.0, 0.5], ["Si", 0.3333, 0.3333, 0.5], ["Si", 0.5, 0.6667, 0.5], ["Si", 0.5, 0.1667, 0.5], ["Si", 0.6667, 0.5, 0.5], ["Si", 0.8333, 0.8333, 0.5], ["Si", 0.6667, 1.0, 0.5], ["Si", 0.8333, 0.3333, 0.5], ["Si", 0.0, 0.6667, 0.5], ["Si", 0.0, 0.1667, 0.5], ["C", 0.1667, 0.6667, 0.4859], ["C", 0.3333, 0.0, 0.4859], ["C", 0.1667, 0.1667, 0.4859], ["C", 0.3333, 0.5, 0.4859], ["C", 0.5, 0.8333, 0.4859], ["C", 0.5, 0.3333, 0.4859], ["C", 0.6667, 0.6667, 0.4859], ["C", 0.8333, 0.0, 0.4859], ["C", 0.6667, 0.1667, 0.4859], ["C", 0.8333, 0.5, 0.4859], ["C", 0.0, 0.8333, 0.4859], ["C", 0.0, 0.3333, 0.4859], ["Si", 0.1667, 0.6667, 0.4437], ["Si", 0.3333, 0.0, 0.4437], ["Si", 0.1667, 0.1667, 0.4437], ["Si", 0.3333, 0.5, 0.4437], ["Si", 0.5, 0.8333, 0.4437], ["Si", 0.5, 0.3333, 0.4437], ["Si", 0.6667, 0.6667, 0.4437], ["Si", 0.8333, 0.0, 0.4437], ["Si", 0.6667, 0.1667, 0.4437], ["Si", 0.8333, 0.5, 0.4437], ["Si", 0.0, 0.8333, 0.4437], ["Si", 0.0, 0.3333, 0.4437], ["C", 1.0, 0.5, 0.4298], ["C", 0.1667, 0.8333, 0.4298], ["C", 0.0, 0.0, 0.4298], ["C", 0.1667, 0.3333, 0.4298], ["C", 0.3333, 0.6667, 0.4298], ["C", 0.3333, 0.1667, 0.4298], ["C", 0.5, 0.5, 0.4298], ["C", 0.6667, 0.8333, 0.4298], ["C", 0.5, 1.0, 0.4298], ["C", 0.6667, 0.3333, 0.4298], ["C", 0.8333, 0.6667, 0.4298], ["C", 0.8333, 0.1667, 0.4298], ["Si", 1.0, 0.5, 0.3875], ["Si", 0.1667, 0.8333, 0.3875], ["Si", 0.0, 0.0, 0.3875], ["Si", 0.1667, 0.3333, 0.3875], ["Si", 0.3333, 0.6667, 0.3875], ["Si", 0.3333, 0.1667, 0.3875], ["Si", 0.5, 0.5, 0.3875], ["Si", 0.6667, 0.8333, 0.3875], ["Si", 0.5, 1.0, 0.3875], ["Si", 0.6667, 0.3333, 0.3875], ["Si", 0.8333, 0.6667, 0.3875], ["Si", 0.8333, 0.1667, 0.3875], ["C", 0.1667, 0.6667, 0.3734], ["C", 0.3333, 0.0, 0.3734], ["C", 0.1667, 0.1667, 0.3734], ["C", 0.3333, 0.5, 0.3734], ["C", 0.5, 0.8333, 0.3734], ["C", 0.5, 0.3333, 0.3734], ["C", 0.6667, 0.6667, 0.3734], ["C", 0.8333, 0.0, 0.3734], ["C", 0.6667, 0.1667, 0.3734], ["C", 0.8333, 0.5, 0.3734], ["C", 0.0, 0.8333, 0.3734], ["C", 0.0, 0.3333, 0.3734], ["H", 0.1667, 0.6667, 0.3494], ["H", 0.3333, 0.0, 0.3494], ["H", 0.1667, 0.1667, 0.3494], ["H", 0.3333, 0.5, 0.3494], ["H", 0.5, 0.8333, 0.3494], ["H", 0.5, 0.3333, 0.3494], ["H", 0.6667, 0.6667, 0.3494], ["H", 0.8333, 0.0, 0.3494], ["H", 0.6667, 0.1667, 0.3494], ["H", 0.8333, 0.5, 0.3494], ["H", 0.0, 0.8333, 0.3494], ["H", 0.0, 0.3333, 0.3494], ["Si", 0.9999, 0.4987, 0.9986], ["Si", 0.1679, 0.8344, 0.0004], ["Si", 0.9992, 0.9979, 0.0011], ["Si", 0.167, 0.3322, 0.9994], ["Si", 0.339, 0.6635, 0.9986], ["Si", 0.3324, 0.1623, 0.9992], ["Si", 0.5021, 0.4957, 0.0007], ["Si", 0.6678, 0.8335, 0.0006], ["Si", 0.4961, 0.9947, 0.0002], ["Si", 0.6662, 0.3301, 0.9997], ["Si", 0.8291, 0.6615, 0.9991], ["Si", 0.8354, 0.166, 0.0011], ["C", 0.1702, 0.6661, 0.0124], ["C", 0.3324, 0.9988, 0.0148], ["C", 0.1665, 0.1653, 0.0135], ["C", 0.3347, 0.4967, 0.0133], ["C", 0.5, 0.83, 0.0141], ["C", 0.4994, 0.3292, 0.0138], ["C", 0.6661, 0.6647, 0.0141], ["C", 0.8344, 0.9992, 0.0148], ["C", 0.6664, 0.164, 0.0136], ["C", 0.833, 0.4982, 0.0133], ["C", 0.9973, 0.8295, 0.0134], ["C", 0.0018, 0.3338, 0.0139], ["Si", 0.1679, 0.6668, 0.0555], ["Si", 0.3332, 1.0, 0.0564], ["Si", 0.1666, 0.1665, 0.056], ["Si", 0.3335, 0.4995, 0.056], ["Si", 0.4995, 0.8323, 0.0561], ["Si", 0.4997, 0.3322, 0.0561], ["Si", 0.6666, 0.6662, 0.0562], ["Si", 0.8336, 0.9999, 0.0566], ["Si", 0.6665, 0.1664, 0.056], ["Si", 0.8332, 0.4998, 0.0558], ["Si", 0.999, 0.8322, 0.0561], ["Si", 0.0005, 0.3336, 0.0561], ["C", 0.1667, 0.5, 0.0702], ["C", 0.3333, 0.8333, 0.0702], ["C", 0.1667, 1.0, 0.0702], ["C", 0.3333, 0.3333, 0.0702], ["C", 0.5, 0.6667, 0.0702], ["C", 0.5, 0.1667, 0.0702], ["C", 0.6667, 0.5, 0.0702], ["C", 0.8333, 0.8333, 0.0702], ["C", 0.6667, 1.0, 0.0702], ["C", 0.8333, 0.3333, 0.0702], ["C", 0.0, 0.6667, 0.0702], ["C", 0.0, 0.1667, 0.0702], ["Si", 0.1667, 0.5, 0.1126], ["Si", 0.3333, 0.8333, 0.1126], ["Si", 0.1667, 1.0, 0.1126], ["Si", 0.3333, 0.3333, 0.1126], ["Si", 0.5, 0.6667, 0.1126], ["Si", 0.5, 0.1667, 0.1126], ["Si", 0.6667, 0.5, 0.1126], ["Si", 0.8333, 0.8333, 0.1126], ["Si", 0.6667, 1.0, 0.1126], ["Si", 0.8333, 0.3333, 0.1126], ["Si", 0.0, 0.6667, 0.1126], ["Si", 0.0, 0.1667, 0.1126], ["C", 0.1667, 0.6667, 0.1267], ["C", 0.3333, 0.0, 0.1267], ["C", 0.1667, 0.1667, 0.1267], ["C", 0.3333, 0.5, 0.1267], ["C", 0.5, 0.8333, 0.1267], ["C", 0.5, 0.3333, 0.1267], ["C", 0.6667, 0.6667, 0.1267], ["C", 0.8333, 0.0, 0.1267], ["C", 0.6667, 0.1667, 0.1267], ["C", 0.8333, 0.5, 0.1267], ["C", 0.0, 0.8333, 0.1267], ["C", 0.0, 0.3333, 0.1267], ["Si", 0.1667, 0.6667, 0.1689], ["Si", 0.3333, 0.0, 0.1689], ["Si", 0.1667, 0.1667, 0.1689], ["Si", 0.3333, 0.5, 0.1689], ["Si", 0.5, 0.8333, 0.1689], ["Si", 0.5, 0.3333, 0.1689], ["Si", 0.6667, 0.6667, 0.1689], ["Si", 0.8333, 0.0, 0.1689], ["Si", 0.6667, 0.1667, 0.1689], ["Si", 0.8333, 0.5, 0.1689], ["Si", 0.0, 0.8333, 0.1689], ["Si", 0.0, 0.3333, 0.1689], ["C", 1.0, 0.5, 0.1828], ["C", 0.1667, 0.8333, 0.1828], ["C", 0.0, 0.0, 0.1828], ["C", 0.1667, 0.3333, 0.1828], ["C", 0.3333, 0.6667, 0.1828], ["C", 0.3333, 0.1667, 0.1828], ["C", 0.5, 0.5, 0.1828], ["C", 0.6667, 0.8333, 0.1828], ["C", 0.5, 1.0, 0.1828], ["C", 0.6667, 0.3333, 0.1828], ["C", 0.8333, 0.6667, 0.1828], ["C", 0.8333, 0.1667, 0.1828], ["Si", 1.0, 0.5, 0.2251], ["Si", 0.1667, 0.8333, 0.2251], ["Si", 0.0, 0.0, 0.2251], ["Si", 0.1667, 0.3333, 0.2251], ["Si", 0.3333, 0.6667, 0.2251], ["Si", 0.3333, 0.1667, 0.2251], ["Si", 0.5, 0.5, 0.2251], ["Si", 0.6667, 0.8333, 0.2251], ["Si", 0.5, 1.0, 0.2251], ["Si", 0.6667, 0.3333, 0.2251], ["Si", 0.8333, 0.6667, 0.2251], ["Si", 0.8333, 0.1667, 0.2251], ["C", 0.1667, 0.6667, 0.2392], ["C", 0.3333, 0.0, 0.2392], ["C", 0.1667, 0.1667, 0.2392], ["C", 0.3333, 0.5, 0.2392], ["C", 0.5, 0.8333, 0.2392], ["C", 0.5, 0.3333, 0.2392], ["C", 0.6667, 0.6667, 0.2392], ["C", 0.8333, 0.0, 0.2392], ["C", 0.6667, 0.1667, 0.2392], ["C", 0.8333, 0.5, 0.2392], ["C", 0.0, 0.8333, 0.2392], ["C", 0.0, 0.3333, 0.2392], ["H", 0.1667, 0.6667, 0.2632], ["H", 0.3333, 0.0, 0.2632], ["H", 0.1667, 0.1667, 0.2632], ["H", 0.3333, 0.5, 0.2632], ["H", 0.5, 0.8333, 0.2632], ["H", 0.5, 0.3333, 0.2632], ["H", 0.6667, 0.6667, 0.2632], ["H", 0.8333, 0.0, 0.2632], ["H", 0.6667, 0.1667, 0.2632], ["H", 0.8333, 0.5, 0.2632], ["H", 0.0, 0.8333, 0.2632], ["H", 0.0, 0.3333, 0.2632], ["Sn", 0.8452, 0.0046, 0.6772], ["O", 0.1408, 0.1406, 0.912], ["O", 0.4834, 0.9824, 0.9647], ["O", 0.9506, 0.3258, 0.7707], ["O", 0.2652, 0.4351, 0.7546], ["O", 0.3264, 0.1563, 0.9627], ["O", 0.3991, 0.3237, 0.8154], ["Sn", 0.8571, 0.7205, 0.7386], ["Sn", 0.4892, 0.9862, 0.7481], ["Sn", 0.3713, 0.9436, 0.8659], ["Sn", 0.4724, 0.5922, 0.7501], ["O", 0.8372, 0.9972, 0.9147], ["O", 0.0552, 0.5736, 0.8796], ["O", 0.3056, 0.9356, 0.9094], ["O", 0.157, 0.3355, 0.6491], ["O", 0.6481, 0.1879, 0.7341], ["O", 0.9955, 0.989, 0.6504], ["O", 0.51, 0.4865, 0.9634], ["O", 0.9801, 0.3306, 0.8471], ["Sn", 0.6571, 0.4871, 0.6712], ["O", 0.1691, 0.335, 0.9621], ["O", 0.3387, 0.729, 0.8523], ["O", 0.4056, 0.9385, 0.7074], ["O", 0.4309, 0.9647, 0.8201], ["La", 0.0883, 0.5543, 0.744], ["O", 0.8949, 0.3638, 0.712], ["O", 0.8438, 0.1658, 0.9644], ["La", 0.1609, 0.6626, 0.9307], ["O", 0.6759, 0.8518, 0.6507], ["O", 0.0031, 0.5039, 0.9625], ["O", 0.1556, 0.8675, 0.8543], ["O", 0.9302, 0.0734, 0.7616], ["O", 0.4097, 0.1508, 0.8554], ["O", 0.8257, 0.6597, 0.6503], ["O", 0.1713, 0.7348, 0.7905], ["O", 0.1714, 0.0493, 0.8082], ["O", 0.6606, 0.0169, 0.7723], ["O", 0.3989, 0.7497, 0.7576], ["Sn", 0.3604, 0.7449, 0.8055], ["La", 0.4599, 0.7669, 0.6845], ["O", 0.5615, 0.9655, 0.8796], ["O", 0.0408, 0.7432, 0.7192], ["Sn", 0.0739, 0.8323, 0.8092], ["O", 0.2938, 0.5597, 0.9015], ["La", 0.9862, 0.1047, 0.8674], ["O", 0.2245, 0.0587, 0.6981], ["O", 0.9156, 0.6619, 0.8317], ["O", 0.6634, 0.3246, 0.9631], ["O", 0.1853, 0.5055, 0.7006], ["Sn", 0.4141, 0.3409, 0.8627], ["Sn", 0.8134, 0.8193, 0.9365], ["O", 0.8223, 0.5531, 0.8998], ["Sn", 0.9588, 0.7323, 0.8745], ["Sn", 0.4209, 0.5434, 0.9312], ["O", 0.0015, 0.8304, 0.9163], ["Sn", 0.8548, 0.3832, 0.8801], ["O", 0.4917, 0.0029, 0.6507], ["O", 0.6253, 0.6791, 0.9143], ["O", 0.7093, 0.9986, 0.7085], ["O", 0.6757, 0.8411, 0.9643], ["Sn", 0.1919, 0.0053, 0.9343], ["O", 0.0005, 0.1893, 0.7001], ["O", 0.4964, 0.4948, 0.6496], ["La", 0.6402, 0.0697, 0.9281], ["O", 0.3563, 0.0421, 0.7654], ["Sn", 0.4153, 0.0965, 0.6797], ["O", 0.9058, 0.8103, 0.7824], ["O", 0.3438, 0.1831, 0.6484], ["O", 0.8113, 0.6543, 0.9615], ["O", 0.852, 0.1728, 0.6502], ["O", 0.9973, 0.9973, 0.9631], ["O", 0.5648, 0.7524, 0.8071], ["O", 0.9418, 0.2734, 0.9044], ["La", 0.6787, 0.512, 0.8106], ["O", 0.9873, 0.4984, 0.6483], ["O", 0.7386, 0.365, 0.8439], ["O", 0.1686, 0.8413, 0.6506], ["O", 0.5105, 0.2993, 0.7], ["O", 0.4595, 0.3856, 0.9088], ["Sn", 0.8468, 0.1749, 0.7352], ["O", 0.3258, 0.6591, 0.6471], ["Sn", 0.0047, 0.1836, 0.9374], ["Sn", 0.0106, 0.3697, 0.6758], ["O", 0.1652, 0.8426, 0.9638], ["O", 0.5342, 0.4498, 0.7619], ["O", 0.4766, 0.5723, 0.7064], ["O", 0.6641, 0.3311, 0.6487], ["O", 0.5637, 0.5428, 0.8539], ["Sn", 0.7664, 0.9073, 0.7848], ["O", 0.2396, 0.5238, 0.8132], ["O", 0.8868, 0.8624, 0.7024], ["O", 0.6851, 0.7517, 0.7513], ["O", 0.6716, 0.2814, 0.9055], ["O", 0.8305, 0.5357, 0.7622], ["Sn", 0.188, 0.5056, 0.858], ["O", 0.7361, 0.545, 0.7112], ["O", 0.3475, 0.6495, 0.9611], ["O", 0.8607, 0.8455, 0.8655], ["La", 0.6167, 0.7813, 0.8628], ["Sn", 0.3972, 0.1363, 0.8057], ["Sn", 0.0619, 0.872, 0.6832], ["O", 0.221, 0.3287, 0.8595], ["La", 0.2837, 0.3319, 0.6926], ["O", 0.8248, 0.0206, 0.8242], ["Sn", 0.655, 0.4388, 0.9291], ["La", 0.1539, 0.2792, 0.7915], ["O", 0.6066, 0.274, 0.7893], ["Sn", 0.6474, 0.3704, 0.7414], ["La", 0.7777, 0.2198, 0.8104]]}, "definitions": "The barrier for holes is the channel's valence edge less the insulator's, and that for electrons is the insulator's conduction edge less the channel's. By our own rule, the glass's valence edge passes over one filled level for every 20 anions, which in oxides usually puts it 0.2 to 0.7 eV under the highest, and with nitrogen can put it further. Its conduction edge passes over up to as many empty levels that are spread over fewer than ten atoms.", "run_times": ["r²SCAN and HSE06 on the channel's crystal (8 atoms): 8 s on 16 vCPUs (Intel Xeon).", "melt, quench and vibrations of the glass with PET-MAD, 6 runs (114 atoms): 973 to 2,774 s each on 4 vCPUs (AMD EPYC, Intel Xeon).", "r²SCAN relaxation of the glass in the DFT code, 6 runs (114 atoms): 178 to 932 s each on 16 vCPUs (AMD EPYC, Intel Xeon).", "levels of the glass in the DFT code, once with HSE06 and twice with dielectric-dependent PBE0, 6 runs (114 atoms): 423 to 770 s each on 16 vCPUs (AMD EPYC, Intel Xeon).", "melt and quench of the insulator on the channel with PET-MAD, 10 runs (277 atoms): 722 to 1,480 s each on 16 vCPUs (AMD EPYC, Intel Xeon).", "r²SCAN relaxation of the stack in the DFT code, 10 runs (373 atoms): 192 to 1,223 s each on 16 vCPUs (AMD EPYC, Intel Xeon)."]}